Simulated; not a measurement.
{"series": "Loss of Me from MMe(OMe)3 as a radical, in the gas", "what_changes": "the central atom, M", "about": "These values are gathered from the members' own records, and the series may have further members that aren't given here. A pair of members is compared in the methods that have both. The methods disagree on it if two put it in opposite orders, each by more than any stated margin, and it's otherwise too close to tell if one is within that margin. Signs are counted likewise. A percentage is null where the mean size is within the margin. Agreement between methods doesn't show that they're right.", "quantities": [{"quantity": "the reaction's enthalpy at 298 K, in kJ/mol", "methods_and_checks": [{"for": ["TiMe(OMe)3", "ZrMe(OMe)3", "HfMe(OMe)3"], "about": "Single points, in Gaussian bases, on PBE0-D3(BJ) structures, with shared vibrational and spin–orbit terms. CCSD(T) is in a triple-zeta basis, with MP2's correction to quadruple zeta. A member may never have been made. The check that follows covers only the members that are marked as within it. On 30 measured transition metals' bond enthalpies (nearly all to F, Cl or methyl, and none of them to Zr or Hf), ωB97M-V is off by a mean of 18 kJ/mol (4.8%), and passes the marks that were set beforehand."}, {"for": ["SiMe(OMe)3", "GeMe(OMe)3", "SnMe(OMe)3"], "about": "Single points, in Gaussian bases, on PBE0-D3(BJ) structures, with shared vibrational and spin–orbit terms. CCSD(T) is in a triple-zeta basis, with MP2's correction to quadruple zeta. A member may never have been made. The check that follows covers only the members that are marked as within it. On 36 measured main-group bond enthalpies (nearly all to H, halogens or alkyls, and none of them to Ga or In), ωB97M-V is off by a mean of 10 kJ/mol (3.1%), and passes the marks that were set beforehand."}], "members": [{"member": "TiMe(OMe)3", "note": "It's within the check.", "ωB97M-V": 231.8, "PBE0-D3(BJ)": 232.9, "r²SCAN-D4": 240.7, "ωB97M(2)": 241.9, "CCSD(T)": 242.9}, {"member": "ZrMe(OMe)3", "ωB97M-V": 301.5, "PBE0-D3(BJ)": 289.9, "r²SCAN-D4": 276.3, "ωB97M(2)": 297.7, "CCSD(T)": 296.0}, {"member": "HfMe(OMe)3", "ωB97M-V": 327.6, "PBE0-D3(BJ)": 312.5, "r²SCAN-D4": 299.0, "ωB97M(2)": 323.8, "CCSD(T)": 319.0}, {"member": "SiMe(OMe)3", "note": "It's within the check.", "ωB97M-V": 416.6, "PBE0-D3(BJ)": 393.2, "r²SCAN-D4": 374.7, "ωB97M(2)": 412.1, "CCSD(T)": 406.0}, {"member": "GeMe(OMe)3", "note": "It's within the check.", "ωB97M-V": 338.6, "PBE0-D3(BJ)": 327.6, "r²SCAN-D4": 304.7, "ωB97M(2)": 345.4, "CCSD(T)": 347.4}, {"member": "SnMe(OMe)3", "note": "It's within the check.", "ωB97M-V": 287.1, "PBE0-D3(BJ)": 272.0, "r²SCAN-D4": 245.8, "ωB97M(2)": 290.7, "CCSD(T)": 290.9}], "agreement": {"margin": 4.0, "all methods": {"on_each_member's_sign": {"agree": 6, "disagree": 0}, "on_each_pair's_order": {"agree": 15, "disagree": 0}}, "PBE0-D3(BJ) against ωB97M-V": {"on_each_member's_sign": {"agree": 6, "disagree": 0}, "on_each_pair's_order": {"agree": 15, "disagree": 0}, "mean_difference": -12.5, "mean_absolute_difference_as_percent_of_the_mean_size": 4.1, "mean_absolute_difference_in_changes_between_members_as_percent_of_their_mean_size": 12.5}, "r²SCAN-D4 against ωB97M-V": {"on_each_member's_sign": {"agree": 6, "disagree": 0}, "on_each_pair's_order": {"agree": 15, "disagree": 0}, "mean_difference": -27.0, "mean_absolute_difference_as_percent_of_the_mean_size": 9.4, "mean_absolute_difference_in_changes_between_members_as_percent_of_their_mean_size": 27.8}, "ωB97M(2) against ωB97M-V": {"on_each_member's_sign": {"agree": 6, "disagree": 0}, "on_each_pair's_order": {"agree": 15, "disagree": 0}, "mean_difference": 1.4, "mean_absolute_difference_as_percent_of_the_mean_size": 1.7, "mean_absolute_difference_in_changes_between_members_as_percent_of_their_mean_size": 10.2}, "CCSD(T) against ωB97M-V": {"on_each_member's_sign": {"agree": 6, "disagree": 0}, "on_each_pair's_order": {"agree": 15, "disagree": 0}, "mean_difference": -0.167, "mean_absolute_difference_as_percent_of_the_mean_size": 2.5, "mean_absolute_difference_in_changes_between_members_as_percent_of_their_mean_size": 15.4}}}, {"quantity": "the length of the bond that breaks, in Å", "methods_and_checks": ["Relaxed in PBE0-D3(BJ), in the DFT code. On 33 measured gas-phase bond lengths, PBE0-D3(BJ) is off by a mean of 0.009 Å (0.5%), and passes the marks that were set beforehand."], "members": [{"member": "TiMe(OMe)3", "PBE0-D3(BJ)": 2.08}, {"member": "ZrMe(OMe)3", "PBE0-D3(BJ)": 2.242}, {"member": "HfMe(OMe)3", "PBE0-D3(BJ)": 2.221}, {"member": "SiMe(OMe)3", "PBE0-D3(BJ)": 1.848}, {"member": "GeMe(OMe)3", "PBE0-D3(BJ)": 1.914}, {"member": "SnMe(OMe)3", "PBE0-D3(BJ)": 2.107}]}]}